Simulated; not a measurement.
{"formula": "Ni2Pt", "space_group": "C2/m", "property": "Raman spectrum", "method": {"name": "harmonic modes at Γ, from force constants by displacements in r²SCAN", "program": "The DFT code, with our own scripts for the modes and their symmetries", "known_error": "In our tests on 8 metals, half of 23 measured Raman lines were met within 2.1%, but three were 13 to 15% off; none of those crystals had an imaginary mode at Γ."}, "notes": ["The lines' areas aren't calculated.", "Scattering by magnons is left out.", "A negative frequency is an imaginary one.", "The k-points can move a metal's low modes far: in our tests a denser mesh raised one by half in one metal, and made a large imaginary one real in another.", "Wavevectors q are in the reciprocal axes of the conventional cell.", "The values leave out spin–orbit coupling.", "The remaining notes are on the crystal's structure and ground state.", "r²SCAN can give a metal moments that are too large, or that the real one lacks, and can choose the wrong order."], "caution": "Some of these results are doubtful; see the notes after them.", "structure": {"cell": {"a": 8.098, "b": 3.696, "c": 5.171, "beta": 107.14}, "sites": [["Ni", "2a", 0, 0, 0], ["Ni", "2c", 0, 0, 0.5], ["Ni", "4i", 0.3316, 0, 0.1641], ["Pt", "4i", 0.34, 0, 0.6791]], "relaxed_in": "r²SCAN", "starting_structure": "a calculated one from the Alexandria database"}, "values": {"lines_allowed_by_symmetry": 6, "strongest_line_cm-1": null, "strongest_line_percent_of_area": null, "strongest_line_efficiency_1e-9_per_cm_per_sr": null, "total_efficiency_1e-9_per_cm_per_sr": null, "lines": [{"frequency_cm-1": -218, "symmetry": "Bg", "kinetic_energy_and_motion": "Pt 99%"}, {"frequency_cm-1": 105, "symmetry": "Ag", "kinetic_energy_and_motion": "Pt 87%"}, {"frequency_cm-1": 139, "symmetry": "Ag", "kinetic_energy_and_motion": "Pt 84%, Ni 16%"}, {"frequency_cm-1": 174, "symmetry": "Bg", "kinetic_energy_and_motion": "Ni 99%"}, {"frequency_cm-1": 204, "symmetry": "Ag", "kinetic_energy_and_motion": "Ni 88%"}, {"frequency_cm-1": 237, "symmetry": "Ag", "kinetic_energy_and_motion": "Ni 82%, Pt 18%"}], "optical_modes_by_where_symmetry_allows_them": {"Raman": "4Ag + 2Bg", "infrared": "3Au + 6Bu"}}, "ground_state": {"method": "r²SCAN", "program": "dft", "energy_above_hull_meV_per_atom": 9, "magnetic_order": "ferromagnetic"}, "notes_on_the_results": {"notes": ["In frozen waves, with the same functional and other k-points, the mode nearest to the one at 218i cm⁻¹ lies at 101, so that frequency is doubtful.", "In r²SCAN the crystal has no gap, so any laser would be in resonance.", "Unless it comes from the unevenness of this run's forces, an imaginary frequency means that in r²SCAN the crystal would distort along that vibration. Moving the atoms along the vibration at 218i cm⁻¹ would lower the space group to P-1.", "The forces are far from proportional to the displacements, so these frequencies are rough.", "Its harmonic spectrum, by frozen waves, has a mode of 205i cm⁻¹ at q = (1/2, 1/2, 0). Harmonic force constants are symmetric, but those from this crystal's frozen waves depart from that by up to 2.7 eV/Å², where under 0.01 is usual. So the waves' forces are unsound, perhaps because the electrons didn't keep one state as the atoms moved, and they don't show whether the crystal would distort. The same may have spoilt the numbers here. r²SCAN can invent an imaginary mode in a magnetic metal: in our test it gave a stable ferromagnet (hcp Co) a large one, in two programs."]}, "run_times": {"this_property": ["r²SCAN finite-difference Γ-point phonons with their ground state (6 atoms, 1,280 k-points, spin-polarised): 3.5 h on 16 vCPUs (Intel Xeon)."]}}